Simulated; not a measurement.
{"formula": "MgHfO3", "space_group": "R3c", "property": "surface energy and band edges", "of": {"face": "(0 1 -1 2)", "terminations": ["O, with Mg at 0.35 Å beneath it as cut", "O, with Hf at 0.35 Å beneath it as cut"]}, "method": {"name": "r²SCAN on a slab", "program": "dft"}, "notes": ["The cut breaks 6.8 Hf–O (2.03 Å) and 6.8 Mg–O (2.05 Å) bonds per nm², for the two new faces together.", "The slab's two sides differ, so its energy and stress are their means, and any pair of numbers is in the order of the terminations.", "The slab is bare and stoichiometric. A learned potential (PET-OMat) chose its cut.", "The values leave out spin–orbit coupling.", "The remaining notes are on the crystal's structure and ground state.", "The gap in r²SCAN is typically 20 to 30% too narrow, by our tests."], "caution": "Some of these results are doubtful; see the notes after them.", "values": {"mean_surface_energy_J_per_m2": null, "ionisation_energy_eV": null, "electron_affinity_eV": null}, "structure": {"cell": {"a": 5.262, "c": 14.206}, "sites": [["Mg", "6a", 0, 0, 0], ["Hf", "6a", 0, 0, 0.2106], ["O", "18b", 0.0345, 0.3618, 0.2739]], "relaxed_in": "r²SCAN", "starting_structure": "a calculated one, made by putting other elements into a structure from the Materials Project or the Crystallography Open Database and relaxing it with the learned potential PET-OMat", "slab": {"atoms": 50, "thickness_A": 19.2, "surface_cell": {"a": 5.26, "b": 5.63, "gamma": 90.0}}}, "ground_state": {"method": "r²SCAN", "program": "dft", "energy_above_hull_meV_per_atom": 32, "magnetic_order": "none"}, "notes_on_the_results": {"notes": ["As cut, the slab has an electric field inside, from a polar cut or from charge that passes between its sides, and it wasn't relaxed. Another termination of this face needn't have one. Such a field tilts a slab's levels, and makes its energy depend on its thickness. So its figures are unreliable, and none is given as a value."], "on_the_method": {"known_error": "None applies, since it gives no value."}}, "run_times": {"this_property": ["The learned potential PET-OMat, first guess at the structure, which DFT may not use (10 atoms): 8 s on 4 vCPUs (Intel Xeon).", "The learned potential PET-OMat, screening and relaxations of candidate slabs, 5 runs (at most 128 atoms): from 98 s (1 face) to 4.6 min (13 faces) on 16 vCPUs, summing to 13 min.", "r²SCAN relaxation in a fixed cell, 2 runs (40 atoms, 9 k-points, cell with vacuum): 2.2 min (5 steps) and 2.2 min (6 steps) on 4 vCPUs (Intel Xeon).", "r²SCAN relaxation in a fixed cell, 2 runs (60 atoms, 9 k-points, cell with vacuum): 40 s (5 steps) and 51 s (7 steps) on 16 vCPUs (AMD EPYC).", "r²SCAN single point, 9 runs: from 9 s (10 atoms, 120 k-points) to 66 s (40 atoms, 12 k-points, cell with vacuum) on 4 vCPUs, summing to 5.9 min.", "r²SCAN single point, 14 runs: from 21 s (50 atoms, 16 k-points, cell with vacuum) to 11 min (120 atoms, 36 k-points, cell with vacuum) on 16 vCPUs (AMD EPYC), summing to 29 min.", "r²SCAN single point with band energies, 2 runs (60 atoms, 12 k-points, bands at 29 k-points, cell with vacuum): 83 s to 1.8 min each on 16 vCPUs (AMD EPYC).", "r²SCAN single point with band energies (10 atoms, 4×4×4 k-mesh, bands at 1 k-point): 8 s on 4 vCPUs (AMD EPYC).", "HSE06 single point with band energies (10 atoms, 4×4×4 k-mesh, bands at 5 k-points): 24 s on 16 vCPUs (Intel Xeon).", "HSE06 single point, 2 runs (40 atoms, 6 k-points, cell with vacuum): 7.6 to 8.6 min each on 16 vCPUs (AMD EPYC).", "Together these used 18 vCPU-hours.", "These runs were for 6 cuts of its faces together."]}}